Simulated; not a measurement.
{"formula": "C14H18N2O5", "space_group": "P-1", "property": "spin–orbit splittings at the band edges", "method": {"name": "r²SCAN with spin–orbit coupling", "program": "dft", "known_error": "In our tests on 11 semiconductors with no atom heavier than tellurium, r²SCAN's split-off energies were typically 5% under the measured ones (in Carrier and Wei, arXiv:cond-mat/0403409), while its gaps are usually too narrow, and its spin splittings have had only one test against measurement (Sakano et al., arXiv:1205.3005)."}, "notes": ["The bands, and so the gap, were made self-consistent with spin–orbit coupling, with no atom moved.", "The crystal has an inversion, which with time reversal keeps every level twofold, so no band's spins are split.", "Coordinates of k are in the reciprocal axes of the conventional cell.", "The remaining notes are on the crystal's structure and ground state.", "In a crystal of molecules, the gap in r²SCAN+rVV10 was typically 35 to 45% narrower than by G₀W₀ in our tests."], "structure": {"cell": {"a": 5.438, "b": 10.327, "c": 12.133, "alpha": 85.38, "beta": 82.26, "gamma": 76.42}, "sites": [["C", "2i", 0.0189, 0.2159, 0.4375], ["C", "2i", 0.0141, 0.3181, 0.5182], ["C", "2i", 0.0576, 0.2092, 0.1136], ["C", "2i", 0.0818, 0.8049, 0.0643], ["C", "2i", 0.0787, 0.2368, -0.0006], ["C", "2i", 0.1235, 0.8576, 0.8335], ["C", "2i", 0.1367, 0.8923, 0.7093], ["C", "2i", 0.1444, 0.7757, 0.6397], ["C", "2i", 0.2481, 0.9951, 0.3846], ["C", "2i", 0.2665, 0.8702, 0.0119], ["C", "2i", 0.285, 0.8964, 0.8976], ["C", "2i", 0.3044, 0.4438, 0.2484], ["C", "2i", 0.3339, 0.6528, 0.6573], ["C", "2i", 0.4114, 0.4699, 0.1298], ["H", "2i", 0.064, 0.268, 0.5975], ["H", "2i", 0.0911, 0.2533, 0.7957], ["H", "2i", 0.1113, 0.9174, 0.2647], ["H", "2i", 0.1712, 0.6137, 0.4698], ["H", "2i", 0.1199, 0.4181, 0.2548], ["H", "2i", 0.1876, 0.2382, 0.1621], ["H", "2i", 0.1557, 0.3768, 0.4891], ["H", "2i", 0.2224, 0.2873, 0.9584], ["H", "2i", 0.2751, 0.5471, 0.0889], ["H", "2i", 0.309, 0.9308, 0.6847], ["H", "2i", 0.287, 0.5284, 0.2993], ["H", "2i", 0.3345, 0.0993, 0.5051], ["H", "2i", 0.3432, 0.3829, 0.7074], ["H", "2i", 0.3915, 0.9012, 0.0617], ["H", "2i", 0.4275, 0.9485, 0.8572], ["H", "2i", 0.4521, 0.3795, 0.0835], ["H", "2i", 0.4471, 0.2296, 0.6959], ["H", "2i", 0.4125, 0.4956, 0.8735], ["O", "2i", 0.0619, 0.7843, 0.1765], ["O", "2i", 0.3189, 0.5413, 0.6345], ["O", "2i", 0.3486, 0.2966, 0.7473], ["O", "2i", 0.4349, 0.8997, 0.3959], ["O", "2i", 0.4697, 0.3267, 0.2958], ["N", "2i", 0.0845, -0.0012, 0.3113], ["N", "2i", 0.2058, 0.1021, 0.4499]], "relaxed_in": "r²SCAN+rVV10", "starting_structure": "a measured one from the Crystallography Open Database"}, "values": {"r²SCAN_gap_without_the_coupling_eV": 3.07, "r²SCAN_gap_with_the_coupling_eV": 3.07, "valence_top_at": "near k = (0.08, 0, 0.33)", "conduction_bottom_at": "zone-boundary point k = (0.5, 0.5, 0.5)", "valence_spin_splitting_meV": 0, "valence_spin_splitting_coefficient_α_eV_Å": 0, "conduction_spin_splitting_meV": 0, "conduction_spin_splitting_coefficient_α_eV_Å": 0}, "ground_state": {"method": "r²SCAN+rVV10", "program": "dft", "energy_above_hull_meV_per_atom": 148, "magnetic_order": "none"}, "notes_on_the_results": {"notes": ["Without the coupling, neither edge is a threefold level that lies clear of the other bands, so no split-off energy is given.", "The remaining notes are on the crystal's structure and ground state.", "Its volume ends 8% smaller than in the measured structure from which it began. The calculation leaves out thermal and zero-point expansion."]}, "run_times": {"this_property": ["r²SCAN single point, 2 runs (78 atoms): 11 s (16 k-points) and 31 s (72 k-points) on 16 vCPUs (AMD EPYC).", "r²SCAN single point with band energies, 2 runs (78 atoms, 16 k-points): 17 s (bands at 30 k-points) and 34 s (bands at 82 k-points) on 16 vCPUs (AMD EPYC).", "r²SCAN+SOC single point with band energies (78 atoms, 16 k-points, with a search for the band edges over many further k-points): 33 s on 16 vCPUs (AMD EPYC).", "Together these used 34 vCPU-minutes."]}}